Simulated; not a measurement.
{"material": "NiBi₂ on InAlAs₂(001)", "family": "metallic compounds on III–V and II–VI semiconductors", "design": {"semiconductor": "InAlAs2", "face": "(001)", "contact": "NiBi2"}, "name": "NiBi₂ on InAlAs₂(001)", "semiconductor": "InAlAs2", "semiconductor_face": "(001)", "contact": "NiBi2", "contact_structure": "relaxed from COD 4003075", "contact_space_group": "C2/m", "spin": "none, so any magnetic order is left out", "terminating_element": null, "segregated_element": null, "method": "Periodic cells of alternating semiconductor and contact, each with two interfaces and its own orientation of the contact, which takes the strain. The learned potential PET-MAD chose each cell's endings and arrangement. Our DFT code then relaxed all but the semiconductor's middle in r²SCAN (with that build's own PAW datasets, at 480 eV). That build's own runs of the bulk crystals set its energies and levels against tables of the crystals' lattices, energies of formation and HSE06 band edges. Those tables and the comparison with measurements were made beforehand, with older builds of our DFT code. The potential searched cell 3 twice, on slabs with 6 and with 12 Å of the contact, and the first structure was kept unless the second was over 0.02 J/m² lower by that potential. A barrier joins r²SCAN's Fermi level to the bulk's HSE06 band edges through the electrostatic potential in that middle, with spin–orbit coupling in the valence edge. It and the interface energy are means of the cell's two interfaces. The interface energy is against the bulk semiconductor and the strained contact, whose strain energy is the learned potential's, at the chemical potentials given, which are in the middle of any range that is left free, and against the pure element for any added atoms. That with no reservoir has each cell at the potentials that favour it least, of those that the two crystals allow with the difference between the two mixed elements held as given. A relaxation has settled once its forces are under 0.12 eV/Å and the next step promises under 0.03 eV, or once they are under 0.35 eV/Å and two steps have gained under 0.03 eV.", "check_against_measurements": {"summary": "This method failed its comparison with measurements on such contacts. Against 47 published barriers of cleanly laid contacts on III–V crystals, nearly all pure metals and two on an antimony-covered face, it was 0.30 eV off (root mean square), and 0.19 eV too low on average. The difference between two contacts on one crystal was 0.22 eV off, which is worse than the 0.17 eV of predicting none, though the difference between two semiconductors under one metal did beat that. These compounds, the ordered alloys and interface energies are unchecked. So these values are this method's, and aren't known to be a real contact's.", "properties": {}}, "notes": ["arsenic's chemical potential is against its layers as r²SCAN relaxed them, which lie much further apart than in grey arsenic", "every interface is clean and at 0 K; the search lets the outer 3 to 4 Å of each crystal mix, which for a reactive metal can take up most or all of the contact, as that may be only 11 Å thick", "the search is short and can miss the lowest arrangement, and the barriers have no image lowering or band bending", "the k-mesh is shifted to leave out the zone's centre, so states at a band's very edge aren't sampled; a negative barrier means that the Fermi level lies in the band, and its size is rough", "VASP supplied the band edges' small steps from the k-mesh to the true extrema, and the spin–orbit shift", "the two mixed elements' chemical potentials differ as the energies of formation of InAs and AlAs do, or as nearly as the contact allows", "InAlAs₂ is an ordered crystal, which stands for the alloy with equal parts"], "caution": "Some of these results are doubtful; see the notes after them.", "electron_barrier_eV": 0.6, "hole_barrier_eV": 0.76, "hse06_band_gap_eV": 1.36, "interface_energy_J_per_m2": 0.62, "interface_energy_with_no_reservoir_J_per_m2": 0.8, "values_are": "means over the cells", "cells_without_a_result": 0, "barrier_standard_error_eV": 0.16, "barrier_standard_error_is": "from these cells' scatter", "chemical_potentials_against_the_elements_eV": {"In": -0.37, "Al": -0.85, "As": -0.37, "Ni": 0.02, "Bi": 0.02}, "cells": [{"contact_face": "(100)", "contact_strains_percent": [5.7, -3.5], "area_angstrom2": 69.1, "formula": "Al16As36Bi32In16Ni12", "electron_barrier_eV": 0.14, "hole_barrier_eV": 1.22, "interface_energy_J_per_m2": 0.6, "rough_electron_barriers_at_the_semiconductors_upper_and_lower_faces_from_the_field_in_its_middle_eV": [0.03, 0.25], "k_mesh": [4, 2, 1], "largest_force_eV_per_angstrom": 0.051, "relaxation_settled": true, "thickest_mixed_layer_angstrom": 0.0, "contact_atoms": 44, "contact_atoms_over_3.6_angstrom_from_the_semiconductors": 36, "structure_from_the_learned_potential": {"lattice_angstrom": [[4.156, 4.156, 0.0], [-8.311, 8.311, 0.0], [3.474, -0.45, 43.682]], "species": ["Bi", "Bi", "Bi", "Bi", "As", "As", "As", "As", "In", "In", "In", "In", "As", "As", "As", "As", "Al", "Al", "Al", "Al", "As", "As", "As", "As", "In", "In", "In", "In", "As", "As", "As", "As", "Al", "Al", "Al", "Al", "As", "As", "As", "As", "In", "In", "In", "In", "As", "As", "As", "As", "Al", "Al", "Al", "Al", "As", "As", "As", "As", "In", "In", "In", "In", "As", "As", "As", "As", "Al", "Al", "Al", "Al", "As", "As", "As", "As", "Bi", "Bi", "Bi", "Bi", "Bi", "Bi", "Bi", "Bi", "Bi", "Bi", "Ni", "Ni", "Ni", "Ni", "Ni", "Ni", "Bi", "Bi", "Bi", "Bi", "Bi", "Bi", "Bi", "Bi", "Bi", "Bi", "Bi", "Bi", "Ni", "Ni", "Ni", "Ni", "Ni", "Ni", "Bi", "Bi", "Bi", "Bi", "Bi", "Bi"], "cartesian_positions_angstrom": [[-0.037, 3.706, -13.608], [-4.136, 4.713, -13.563], [-0.015, 0.566, -13.683], [-4.165, 7.856, -13.6], [2.085, 4.163, -11.863], [-2.073, 4.153, -11.778], [-2.08, 8.326, -11.816], [-6.262, 8.312, -11.845], [-1.984, 6.25, -10.185], [2.004, 6.205, -10.192], [-6.146, 10.396, -10.231], [-2.158, 10.408, -10.195], [0.017, 2.08, -8.692], [-4.152, 6.247, -8.683], [0.012, 6.238, -8.536], [-4.162, 10.4, -8.555], [0.006, 8.355, -7.245], [-4.153, 8.292, -7.248], [0.004, 0.04, -7.248], [0.002, 4.122, -7.246], [-2.073, 8.314, -5.917], [-6.229, 8.311, -5.917], [2.081, 4.156, -5.917], [-2.075, 4.156, -5.913], [-2.078, 6.233, -4.298], [-6.233, 6.233, -4.298], [2.078, 2.078, -4.298], [2.078, 6.233, -4.298], [0.0, 6.233, -2.695], [-4.156, 6.233, -2.695], [-4.156, 10.389, -2.695], [0.0, 2.078, -2.695], [0.0, 8.311, -1.348], [-4.156, 8.311, -1.348], [0.0, 0.0, -1.348], [0.0, 4.156, -1.348], [-2.078, 8.311, 0.0], [-6.233, 8.311, 0.0], [2.078, 4.156, 0.0], [-2.078, 4.156, 0.0], [-2.078, 6.233, 1.603], [-6.233, 6.233, 1.603], [2.078, 2.078, 1.603], [2.078, 6.233, 1.603], [0.0, 6.233, 3.206], [-4.156, 6.233, 3.206], [-4.156, 10.389, 3.206], [0.0, 2.078, 3.206], [0.0, 8.311, 4.554], [-4.156, 8.311, 4.554], [0.0, 0.0, 4.554], [0.0, 4.156, 4.554], [-2.078, 8.304, 5.916], [-6.233, 8.304, 5.916], [2.077, 4.147, 5.914], [-2.08, 4.151, 5.917], [2.034, 6.225, 7.49], [-2.112, 10.381, 7.494], [-6.197, 10.382, 7.495], [-2.056, 6.229, 7.497], [-0.005, 2.061, 9.055], [-4.163, 6.226, 9.077], [-0.009, 6.229, 9.182], [-4.149, 10.367, 9.186], [-0.016, 4.077, 10.43], [0.012, 0.048, 10.439], [-4.174, 4.212, 10.46], [-4.162, 8.233, 10.474], [2.073, 4.133, 11.768], [-2.085, 4.155, 11.817], [-6.242, 8.3, 11.844], [-2.086, 8.317, 11.849], [1.566, 6.202, 13.569], [-5.769, 10.407, 13.607], [-1.565, 6.226, 13.627], [-2.636, 10.4, 13.676], [-4.251, 5.957, 16.684], [-7.038, 8.648, 16.673], [-1.389, 3.258, 16.708], [-3.457, 9.498, 17.438], [2.176, 4.044, 17.402], [-0.53, 6.88, 17.366], [-5.534, 7.438, 18.525], [-0.006, 1.824, 18.5], [-2.83, 4.607, 18.514], [-1.272, 8.952, 18.845], [-4.022, 11.672, 18.86], [1.549, 6.176, 18.846], [-3.189, 6.947, 19.691], [-5.992, 9.765, 19.722], [-0.464, 4.192, 19.676], [-2.463, 10.485, 20.698], [3.066, 4.932, 20.697], [0.278, 7.694, 20.702], [-4.838, 8.1, 23.004], [0.707, 2.578, 23.013], [-2.052, 5.35, 23.016], [-4.117, 11.636, 23.996], [1.457, 6.101, 24.054], [-1.293, 8.831, 24.032], [-6.03, 9.664, 24.84], [-0.533, 4.092, 24.878], [-3.299, 6.91, 24.858], [-5.934, 7.026, 25.181], [-0.324, 1.499, 25.217], [-3.111, 4.312, 25.213], [-3.862, 9.091, 26.268], [1.589, 3.449, 26.32], [-1.234, 6.177, 26.352], [-7.166, 8.508, 27.032], [-1.766, 2.864, 27.022], [-4.462, 5.745, 27.032]]}, "structure_relaxed_in_r2scan": {"lattice_angstrom": [[4.156, 4.156, 0.0], [-8.311, 8.311, 0.0], [3.506, -0.441, 43.197]], "species": ["Bi", "Bi", "Bi", "Bi", "As", "As", "As", "As", "In", "In", "In", "In", "As", "As", "As", "As", "Al", "Al", "Al", "Al", "As", "As", "As", "As", "In", "In", "In", "In", "As", "As", "As", "As", "Al", "Al", "Al", "Al", "As", "As", "As", "As", "In", "In", "In", "In", "As", "As", "As", "As", "Al", "Al", "Al", "Al", "As", "As", "As", "As", "In", "In", "In", "In", "As", "As", "As", "As", "Al", "Al", "Al", "Al", "As", "As", "As", "As", "Bi", "Bi", "Bi", "Bi", "Bi", "Bi", "Bi", "Bi", "Bi", "Bi", "Ni", "Ni", "Ni", "Ni", "Ni", "Ni", "Bi", "Bi", "Bi", "Bi", "Bi", "Bi", "Bi", "Bi", "Bi", "Bi", "Bi", "Bi", "Ni", "Ni", "Ni", "Ni", "Ni", "Ni", "Bi", "Bi", "Bi", "Bi", "Bi", "Bi"], "cartesian_positions_angstrom": [[-0.166, 3.793, -13.63], [-4.118, 4.72, -13.521], [-0.077, 0.62, -13.789], [-4.246, 7.913, -13.589], [2.036, 4.156, -11.931], [-2.106, 4.136, -11.694], [-2.1, 8.324, -11.842], [-6.323, 8.297, -11.843], [-1.982, 6.271, -10.187], [2.021, 6.141, -10.195], [-6.136, 10.402, -10.282], [-2.115, 10.398, -10.211], [0.037, 2.068, -8.68], [-4.137, 6.241, -8.645], [0.021, 6.228, -8.517], [-4.151, 10.394, -8.565], [0.017, 8.34, -7.243], [-4.152, 8.3, -7.255], [0.016, 0.024, -7.263], [0.006, 4.113, -7.254], [-2.072, 8.314, -5.903], [-6.226, 8.312, -5.899], [2.089, 4.154, -5.906], [-2.065, 4.153, -5.895], [-2.078, 6.233, -4.298], [-6.233, 6.233, -4.298], [2.078, 2.078, -4.298], [2.078, 6.233, -4.298], [0.0, 6.233, -2.695], [-4.156, 6.233, -2.695], [-4.156, 10.389, -2.695], [0.0, 2.078, -2.695], [0.0, 8.311, -1.348], [-4.156, 8.311, -1.348], [0.0, 0.0, -1.348], [0.0, 4.156, -1.348], [-2.078, 8.311, 0.0], [-6.233, 8.311, 0.0], [2.078, 4.156, 0.0], [-2.078, 4.156, 0.0], [-2.078, 6.233, 1.603], [-6.233, 6.233, 1.603], [2.078, 2.078, 1.603], [2.078, 6.233, 1.603], [0.0, 6.233, 3.206], [-4.156, 6.233, 3.206], [-4.156, 10.389, 3.206], [0.0, 2.078, 3.206], [0.0, 8.311, 4.554], [-4.156, 8.311, 4.554], [0.0, 0.0, 4.554], [0.0, 4.156, 4.554], [-2.078, 8.308, 5.922], [-6.232, 8.305, 5.926], [2.079, 4.148, 5.918], [-2.08, 4.154, 5.925], [2.042, 6.222, 7.532], [-2.1, 10.38, 7.546], [-6.193, 10.386, 7.541], [-2.067, 6.233, 7.544], [0.0, 2.062, 9.095], [-4.162, 6.228, 9.138], [-0.01, 6.225, 9.207], [-4.146, 10.367, 9.226], [-0.02, 4.085, 10.502], [0.041, 0.043, 10.514], [-4.168, 4.189, 10.54], [-4.16, 8.246, 10.573], [2.086, 4.154, 11.805], [-2.084, 4.165, 11.914], [-6.238, 8.342, 11.964], [-2.073, 8.351, 11.931], [1.541, 6.197, 13.659], [-5.85, 10.502, 13.736], [-1.669, 6.284, 13.726], [-2.657, 10.457, 13.846], [-4.197, 5.986, 16.569], [-6.994, 8.666, 16.537], [-1.333, 3.354, 16.597], [-3.392, 9.558, 17.419], [2.191, 4.048, 17.361], [-0.575, 6.851, 17.384], [-5.539, 7.421, 18.384], [0.014, 1.853, 18.34], [-2.773, 4.653, 18.399], [-1.154, 9.039, 18.788], [-3.935, 11.784, 18.807], [1.638, 6.265, 18.726], [-3.229, 6.945, 19.632], [-5.983, 9.764, 19.602], [-0.436, 4.17, 19.613], [-2.455, 10.49, 20.606], [3.062, 4.962, 20.585], [0.329, 7.709, 20.59], [-4.853, 8.099, 22.889], [0.662, 2.594, 22.923], [-2.07, 5.289, 22.923], [-4.134, 11.627, 23.878], [1.474, 6.085, 23.886], [-1.293, 8.87, 23.857], [-6.142, 9.586, 24.686], [-0.637, 3.994, 24.808], [-3.404, 6.791, 24.701], [-5.945, 7.017, 25.103], [-0.379, 1.465, 25.16], [-3.184, 4.248, 25.124], [-3.89, 9.055, 26.041], [1.597, 3.457, 26.132], [-1.206, 6.238, 26.103], [-7.183, 8.476, 26.931], [-1.885, 2.79, 26.915], [-4.489, 5.717, 26.939]]}}, {"contact_face": "(001)", "contact_strains_percent": [2.4, -4.3], "area_angstrom2": 103.6, "formula": "Al24As48Bi47In30Ni24", "electron_barrier_eV": 0.75, "hole_barrier_eV": 0.61, "interface_energy_J_per_m2": 0.6, "k_mesh": [4, 2, 1], "largest_force_eV_per_angstrom": 0.043, "relaxation_settled": true, "thickest_mixed_layer_angstrom": 0.0, "contact_atoms": 71, "contact_atoms_over_3.6_angstrom_from_the_semiconductors": 52, "structure_from_the_learned_potential": {"lattice_angstrom": [[8.311, 0.0, 0.0], [0.0, 12.467, 0.0], [4.137, 3.671, 42.261]], "species": ["Bi", "Bi", "Bi", "Bi", "Ni", "Ni", "Ni", "Ni", "Ni", "Ni", "Ni", "Ni", "Bi", "Bi", "Bi", "Bi", "Bi", "Bi", "Bi", "In", "In", "In", "In", "In", "In", "As", "As", "As", "As", "As", "As", "Al", "Al", "Al", "Al", "Al", "Al", "As", "As", "As", "As", "As", "As", "In", "In", "In", "In", "In", "In", "As", "As", "As", "As", "As", "As", "Al", "Al", "Al", "Al", "Al", "Al", "As", "As", "As", "As", "As", "As", "In", "In", "In", "In", "In", "In", "As", "As", "As", "As", "As", "As", "Al", "Al", "Al", "Al", "Al", "Al", "As", "As", "As", "As", "As", "As", "In", "In", "In", "In", "In", "In", "As", "As", "As", "As", "As", "As", "Al", "Al", "Al", "Al", "Al", "Al", "As", "As", "As", "As", "As", "As", "In", "In", "In", "In", "In", "In", "Bi", "Bi", "Bi", "Bi", "Bi", "Bi", "Bi", "Bi", "Ni", "Ni", "Ni", "Ni", "Ni", "Ni", "Ni", "Ni", "Bi", "Bi", "Bi", "Bi", "Bi", "Bi", "Bi", "Bi", "Bi", "Bi", "Bi", "Bi", "Bi", "Bi", "Bi", "Bi", "Ni", "Ni", "Ni", "Ni", "Ni", "Ni", "Ni", "Ni", "Bi", "Bi", "Bi", "Bi", "Bi", "Bi", "Bi", "Bi", "Bi", "Bi", "Bi", "Bi"], "cartesian_positions_angstrom": [[8.312, 10.301, -14.952], [4.191, 10.3, -14.95], [2.104, 3.885, -14.972], [6.256, 4.045, -14.738], [2.093, 8.472, -14.986], [6.25, 8.532, -14.872], [4.184, 2.236, -14.566], [0.019, 2.237, -14.569], [0.128, 8.24, -13.456], [4.056, 8.239, -13.453], [6.264, 1.955, -12.903], [2.107, 2.068, -12.897], [2.096, 6.386, -13.018], [4.166, 0.266, -12.712], [0.052, 0.268, -12.714], [8.242, 3.622, -12.179], [4.299, 3.626, -12.172], [2.09, 9.292, -12.088], [6.249, 8.503, -12.149], [2.088, 1.601, -10.285], [6.244, 1.455, -10.276], [6.237, 10.896, -10.222], [6.228, 6.015, -10.473], [2.079, 6.828, -10.035], [2.079, 11.224, -9.764], [4.176, 2.049, -8.659], [8.307, 2.047, -8.658], [4.235, 6.245, -8.661], [-0.08, 6.242, -8.668], [4.236, 10.385, -8.54], [8.236, 10.384, -8.54], [-0.017, 0.013, -7.214], [8.321, 4.15, -7.312], [8.284, 8.283, -7.25], [4.182, 0.014, -7.216], [4.153, 4.151, -7.311], [4.183, 8.286, -7.247], [6.238, 0.016, -5.868], [6.237, 4.157, -5.94], [6.234, 8.309, -5.879], [2.083, 0.005, -5.9], [2.081, 4.148, -5.937], [2.078, 8.3, -5.922], [6.233, 10.389, -4.298], [6.233, 2.078, -4.298], [6.233, 6.233, -4.298], [2.078, 10.389, -4.298], [2.078, 2.078, -4.298], [2.078, 6.233, -4.298], [0.0, 10.389, -2.695], [0.0, 2.078, -2.695], [0.0, 6.233, -2.695], [4.156, 10.389, -2.695], [4.156, 2.078, -2.695], [4.156, 6.233, -2.695], [0.0, 0.0, -1.348], [8.311, 4.156, -1.348], [8.311, 8.311, -1.348], [4.156, 0.0, -1.348], [4.156, 4.156, -1.348], [4.156, 8.311, -1.348], [6.233, 0.0, 0.0], [6.233, 4.156, 0.0], [6.233, 8.311, 0.0], [2.078, 0.0, 0.0], [2.078, 4.156, 0.0], [2.078, 8.311, 0.0], [6.233, 10.389, 1.603], [6.233, 2.078, 1.603], [6.233, 6.233, 1.603], [2.078, 10.389, 1.603], [2.078, 2.078, 1.603], [2.078, 6.233, 1.603], [0.0, 10.389, 3.206], [0.0, 2.078, 3.206], [0.0, 6.233, 3.206], [4.156, 10.389, 3.206], [4.156, 2.078, 3.206], [4.156, 6.233, 3.206], [0.0, 0.0, 4.554], [8.311, 4.156, 4.554], [8.311, 8.311, 4.554], [4.156, 0.0, 4.554], [4.156, 4.156, 4.554], [4.156, 8.311, 4.554], [6.229, -0.016, 5.901], [6.233, 4.15, 5.923], [6.237, 8.315, 5.894], [2.082, -0.016, 5.9], [2.078, 4.149, 5.923], [2.074, 8.316, 5.893], [6.23, 10.379, 7.511], [2.075, 10.379, 7.511], [6.25, 6.254, 7.503], [2.053, 6.254, 7.502], [6.207, 2.049, 7.509], [2.096, 2.048, 7.509], [4.152, 6.31, 9.079], [8.308, 1.995, 9.091], [-0.002, 10.382, 9.122], [4.154, 10.35, 9.123], [8.309, 6.268, 9.142], [4.152, 2.032, 9.161], [4.152, 4.227, 10.356], [-0.002, 4.096, 10.353], [0.0, 8.358, 10.527], [4.154, 8.315, 10.538], [4.153, 12.377, 10.504], [8.307, 12.425, 10.503], [6.233, 4.181, 11.67], [2.07, 4.183, 11.675], [6.227, 8.353, 11.921], [2.082, 8.346, 11.924], [2.058, 12.376, 11.894], [6.245, 12.38, 11.898], [6.872, 6.159, 13.255], [1.416, 6.157, 13.264], [2.737, 2.123, 13.102], [5.558, 2.127, 13.107], [2.076, 10.399, 13.645], [6.222, 10.401, 13.647], [4.148, 8.762, 15.5], [8.303, 8.766, 15.56], [8.307, 12.02, 15.949], [4.149, 12.041, 16.009], [6.192, 5.698, 16.161], [2.013, 2.627, 15.974], [2.127, 5.701, 16.169], [6.3, 2.625, 15.975], [2.077, 10.315, 16.252], [6.22, 10.317, 16.254], [8.312, 4.182, 16.911], [4.156, 4.114, 16.877], [8.306, 10.156, 17.916], [4.15, 10.128, 17.902], [2.081, 3.908, 18.461], [6.229, 3.898, 18.462], [6.229, 8.389, 18.21], [2.076, 8.39, 18.21], [2.075, 11.585, 18.925], [4.163, 5.455, 19.3], [6.233, 11.587, 18.915], [8.308, 5.479, 19.294], [4.153, 2.061, 18.493], [8.313, 2.096, 18.582], [2.083, 3.422, 21.184], [4.163, 9.738, 20.953], [6.234, 3.425, 21.188], [8.305, 9.737, 20.957], [2.08, 6.727, 21.849], [4.156, 0.466, 21.772], [6.236, 6.733, 21.883], [8.312, 0.464, 21.783], [2.076, 11.186, 21.895], [4.16, 4.966, 22.04], [6.231, 11.184, 21.914], [8.307, 4.962, 22.038], [2.078, 4.837, 23.746], [4.149, 11.086, 23.717], [6.233, 4.845, 23.791], [8.316, 11.079, 23.724], [2.08, 9.324, 23.796], [4.157, 3.087, 23.994], [6.231, 9.341, 23.838], [8.312, 3.086, 23.995], [2.079, 0.146, 24.62], [4.14, 6.32, 24.678], [6.235, 0.126, 24.606], [8.332, 6.32, 24.673], [2.084, 4.464, 26.751], [4.059, 10.572, 26.496], [6.241, 4.393, 26.734], [8.412, 10.572, 26.498]]}, "structure_relaxed_in_r2scan": {"lattice_angstrom": [[8.311, 0.0, 0.0], [0.0, 12.467, 0.0], [4.14, 3.656, 42.325]], "species": ["Bi", "Bi", "Bi", "Bi", "Ni", "Ni", "Ni", "Ni", "Ni", "Ni", "Ni", "Ni", "Bi", "Bi", "Bi", "Bi", "Bi", "Bi", "Bi", "In", "In", "In", "In", "In", "In", "As", "As", "As", "As", "As", "As", "Al", "Al", "Al", "Al", "Al", "Al", "As", "As", "As", "As", "As", "As", "In", "In", "In", "In", "In", "In", "As", "As", "As", "As", "As", "As", "Al", "Al", "Al", "Al", "Al", "Al", "As", "As", "As", "As", "As", "As", "In", "In", "In", "In", "In", "In", "As", "As", "As", "As", "As", "As", "Al", "Al", "Al", "Al", "Al", "Al", "As", "As", "As", "As", "As", "As", "In", "In", "In", "In", "In", "In", "As", "As", "As", "As", "As", "As", "Al", "Al", "Al", "Al", "Al", "Al", "As", "As", "As", "As", "As", "As", "In", "In", "In", "In", "In", "In", "Bi", "Bi", "Bi", "Bi", "Bi", "Bi", "Bi", "Bi", "Ni", "Ni", "Ni", "Ni", "Ni", "Ni", "Ni", "Ni", "Bi", "Bi", "Bi", "Bi", "Bi", "Bi", "Bi", "Bi", "Bi", "Bi", "Bi", "Bi", "Bi", "Bi", "Bi", "Bi", "Ni", "Ni", "Ni", "Ni", "Ni", "Ni", "Ni", "Ni", "Bi", "Bi", "Bi", "Bi", "Bi", "Bi", "Bi", "Bi", "Bi", "Bi", "Bi", "Bi"], "cartesian_positions_angstrom": [[8.221, 10.379, -15.039], [4.269, 10.382, -15.039], [2.09, 3.97, -14.92], [6.25, 4.123, -14.748], [2.09, 8.712, -15.097], [6.244, 8.563, -14.923], [4.183, 2.354, -14.526], [0.005, 2.358, -14.516], [0.134, 8.281, -13.517], [4.046, 8.284, -13.515], [6.25, 2.009, -12.919], [2.095, 2.142, -12.883], [2.089, 6.559, -12.857], [4.126, 0.321, -12.75], [0.062, 0.321, -12.749], [8.207, 3.645, -12.138], [4.296, 3.648, -12.147], [2.089, 9.645, -12.488], [6.246, 8.491, -12.227], [2.084, 1.551, -10.279], [6.243, 1.426, -10.312], [6.24, 10.859, -10.304], [6.236, 6.049, -10.515], [2.081, 6.394, -9.965], [2.082, 11.168, -9.821], [4.184, 2.035, -8.666], [8.295, 2.036, -8.662], [4.291, 6.21, -8.614], [-0.13, 6.211, -8.614], [4.244, 10.36, -8.586], [8.232, 10.361, -8.582], [-0.016, -0.01, -7.234], [8.304, 4.11, -7.28], [8.294, 8.29, -7.245], [4.179, -0.011, -7.236], [4.167, 4.11, -7.281], [4.178, 8.29, -7.246], [6.236, 0.006, -5.872], [6.235, 4.146, -5.909], [6.236, 8.31, -5.882], [2.082, -0.001, -5.899], [2.08, 4.144, -5.927], [2.08, 8.302, -5.914], [6.233, 10.389, -4.298], [6.233, 2.078, -4.298], [6.233, 6.233, -4.298], [2.078, 10.389, -4.298], [2.078, 2.078, -4.298], [2.078, 6.233, -4.298], [0.0, 10.389, -2.695], [0.0, 2.078, -2.695], [0.0, 6.233, -2.695], [4.156, 10.389, -2.695], [4.156, 2.078, -2.695], [4.156, 6.233, -2.695], [0.0, 0.0, -1.348], [8.311, 4.156, -1.348], [8.311, 8.311, -1.348], [4.156, 0.0, -1.348], [4.156, 4.156, -1.348], [4.156, 8.311, -1.348], [6.233, 0.0, 0.0], [6.233, 4.156, 0.0], [6.233, 8.311, 0.0], [2.078, 0.0, 0.0], [2.078, 4.156, 0.0], [2.078, 8.311, 0.0], [6.233, 10.389, 1.603], [6.233, 2.078, 1.603], [6.233, 6.233, 1.603], [2.078, 10.389, 1.603], [2.078, 2.078, 1.603], [2.078, 6.233, 1.603], [0.0, 10.389, 3.206], [0.0, 2.078, 3.206], [0.0, 6.233, 3.206], [4.156, 10.389, 3.206], [4.156, 2.078, 3.206], [4.156, 6.233, 3.206], [0.0, 0.0, 4.554], [8.311, 4.156, 4.554], [8.311, 8.311, 4.554], [4.156, 0.0, 4.554], [4.156, 4.156, 4.554], [4.156, 8.311, 4.554], [6.23, -0.015, 5.9], [6.233, 4.153, 5.924], [6.237, 8.323, 5.894], [2.081, -0.015, 5.9], [2.078, 4.154, 5.924], [2.074, 8.323, 5.894], [6.233, 10.383, 7.516], [2.076, 10.384, 7.517], [6.255, 6.26, 7.5], [2.054, 6.26, 7.501], [6.21, 2.05, 7.507], [2.099, 2.05, 7.507], [4.155, 6.311, 9.064], [8.31, 2.003, 9.078], [-0.001, 10.387, 9.12], [4.155, 10.352, 9.12], [8.309, 6.272, 9.13], [4.154, 2.035, 9.146], [4.155, 4.229, 10.347], [-0.003, 4.1, 10.349], [-0.001, 8.358, 10.532], [4.155, 8.311, 10.539], [4.155, 12.384, 10.505], [8.31, 12.438, 10.504], [6.234, 4.2, 11.658], [2.072, 4.202, 11.654], [6.224, 8.353, 11.923], [2.085, 8.352, 11.922], [2.06, 12.396, 11.895], [6.249, 12.4, 11.896], [6.892, 6.159, 13.282], [1.422, 6.158, 13.284], [2.738, 2.156, 13.112], [5.557, 2.156, 13.115], [2.084, 10.406, 13.65], [6.226, 10.41, 13.65], [4.158, 8.713, 15.515], [8.309, 8.725, 15.546], [8.314, 11.991, 15.976], [4.153, 12.01, 16.004], [6.175, 5.676, 16.178], [2.002, 2.593, 15.968], [2.141, 5.677, 16.177], [6.311, 2.589, 15.973], [2.084, 10.276, 16.259], [6.226, 10.283, 16.262], [8.314, 4.136, 16.896], [4.156, 4.071, 16.881], [8.312, 10.086, 17.863], [4.154, 10.071, 17.848], [2.081, 3.828, 18.451], [6.231, 3.816, 18.45], [6.227, 8.371, 18.299], [2.083, 8.372, 18.294], [2.081, 11.506, 18.907], [4.164, 5.385, 19.276], [6.229, 11.508, 18.907], [8.304, 5.389, 19.266], [4.15, 2.018, 18.524], [8.317, 2.028, 18.599], [2.085, 3.468, 21.204], [4.159, 9.777, 21.118], [6.228, 3.456, 21.207], [8.306, 9.79, 21.102], [2.077, 6.778, 21.838], [4.148, 0.53, 21.766], [6.237, 6.79, 21.856], [8.318, 0.536, 21.771], [2.078, 11.26, 22.019], [4.164, 5.029, 22.08], [6.232, 11.265, 22.022], [8.305, 5.024, 22.085], [2.078, 4.84, 23.698], [4.152, 11.071, 23.7], [6.236, 4.82, 23.736], [8.314, 11.073, 23.701], [2.074, 9.309, 23.895], [4.146, 3.077, 24.005], [6.236, 9.311, 23.893], [8.326, 3.075, 23.998], [2.081, 0.137, 24.611], [4.147, 6.33, 24.618], [6.229, 0.164, 24.562], [8.322, 6.327, 24.636], [2.084, 4.618, 26.754], [4.116, 10.672, 26.501], [6.231, 4.522, 26.74], [8.344, 10.674, 26.505]]}}, {"contact_face": "(111)", "contact_strains_percent": [-2.1, -6.0], "area_angstrom2": 86.3, "formula": "Al20As40Bi32In25Ni14", "electron_barrier_eV": 0.81, "hole_barrier_eV": 0.55, "interface_energy_J_per_m2": 0.62, "rough_electron_barriers_at_the_semiconductors_upper_and_lower_faces_from_the_field_in_its_middle_eV": [0.7, 0.92], "k_mesh": [4, 4, 1], "largest_force_eV_per_angstrom": 0.08, "relaxation_settled": true, "thickest_mixed_layer_angstrom": 3.5, "contact_atoms": 46, "contact_atoms_over_3.6_angstrom_from_the_semiconductors": 28, "structure_from_the_learned_potential": {"lattice_angstrom": [[4.156, 8.311, 0.0], [-8.311, 4.156, 0.0], [1.117, -4.107, 39.016]], "species": ["Ni", "Ni", "Ni", "Ni", "Bi", "Bi", "Bi", "Bi", "Bi", "Bi", "Bi", "Bi", "Ni", "In", "In", "In", "In", "In", "As", "As", "As", "As", "As", "Al", "Al", "Al", "Al", "Al", "As", "As", "As", "As", "As", "In", "In", "In", "In", "In", "As", "As", "As", "As", "As", "Al", "Al", "Al", "Al", "Al", "As", "As", "As", "As", "As", "In", "In", "In", "In", "In", "As", "As", "As", "As", "As", "Al", "Al", "Al", "Al", "Al", "As", "As", "As", "As", "As", "In", "In", "In", "In", "In", "As", "As", "As", "As", "As", "Al", "Al", "Al", "Al", "Al", "As", "As", "As", "As", "As", "In", "In", "In", "In", "Bi", "Ni", "Bi", "Bi", "Bi", "Bi", "Bi", "Bi", "Bi", "In", "Ni", "Ni", "Ni", "Ni", "Bi", "Bi", "Bi", "Bi", "Bi", "Bi", "Bi", "Bi", "Ni", "Ni", "Ni", "Ni", "Bi", "Bi", "Bi", "Bi", "Bi", "Bi", "Bi", "Bi"], "cartesian_positions_angstrom": [[-2.307, 7.847, -14.89], [-0.154, 1.74, -14.873], [-1.678, 3.855, -14.464], [-3.654, 9.969, -14.361], [-2.316, 1.471, -13.189], [-4.098, 4.316, -13.182], [-7.702, 3.993, -13.086], [-1.121, 6.133, -13.096], [2.22, 6.101, -13.007], [-4.09, 7.72, -12.825], [-1.516, 9.592, -12.722], [0.632, 3.19, -12.631], [-1.874, 3.779, -11.953], [-6.315, 5.628, -10.22], [2.091, 7.207, -10.16], [-2.029, 1.957, -10.083], [-2.082, 11.006, -10.067], [-2.054, 5.373, -10.038], [-4.172, 6.213, -8.706], [0.04, 6.251, -8.683], [-4.216, 10.436, -8.65], [-0.014, 10.408, -8.55], [0.064, 2.068, -8.497], [-4.143, 4.19, -7.226], [-4.155, 8.317, -7.352], [-0.014, -0.019, -7.188], [0.092, 4.207, -7.257], [-0.082, 8.288, -7.265], [-6.223, 4.154, -5.877], [-6.174, 8.311, -5.905], [2.024, 8.306, -5.904], [-2.03, 4.172, -5.918], [-2.131, 8.309, -5.913], [-2.078, 10.389, -4.298], [-6.233, 6.233, -4.298], [2.078, 6.233, -4.298], [-2.078, 2.078, -4.298], [-2.078, 6.233, -4.298], [-4.156, 2.078, -2.695], [-4.156, 6.233, -2.695], [-4.156, 10.389, -2.695], [0.0, 2.078, -2.695], [-0.0, 6.233, -2.695], [-4.156, 4.156, -1.348], [-4.156, 8.311, -1.348], [0.0, 0.0, -1.348], [0.0, 4.156, -1.348], [0.0, 8.311, -1.348], [-6.233, 4.156, 0.0], [-6.233, 8.311, 0.0], [2.078, 8.311, 0.0], [-2.078, 4.156, 0.0], [-2.078, 8.311, 0.0], [-2.078, 10.389, 1.603], [-6.233, 6.233, 1.603], [2.078, 6.233, 1.603], [-2.078, 2.078, 1.603], [-2.078, 6.233, 1.603], [-4.156, 2.078, 3.206], [-4.156, 6.233, 3.206], [-4.156, 10.389, 3.206], [0.0, 2.078, 3.206], [-0.0, 6.233, 3.206], [-4.156, 4.156, 4.554], [-4.156, 8.311, 4.554], [0.0, 0.0, 4.554], [0.0, 4.156, 4.554], [0.0, 8.311, 4.554], [-6.236, 4.135, 5.898], [-6.233, 8.316, 5.906], [2.077, 8.305, 5.909], [-2.077, 4.154, 5.901], [-2.079, 8.302, 5.91], [-6.234, 6.22, 7.479], [-2.085, 2.079, 7.503], [-2.074, 6.222, 7.516], [-2.1, 10.377, 7.517], [2.081, 6.233, 7.524], [0.009, 2.057, 9.082], [-4.169, 6.168, 9.114], [-4.164, 2.127, 9.122], [-0.003, 6.283, 9.133], [-4.159, 10.315, 9.148], [0.038, 4.153, 10.394], [-8.256, 4.127, 10.422], [-0.041, 8.398, 10.476], [-4.153, 8.192, 10.489], [-4.218, 4.154, 10.545], [2.109, 8.305, 11.748], [-2.034, 4.199, 11.779], [-6.256, 8.251, 11.816], [-2.089, 8.31, 11.874], [-6.292, 4.073, 11.934], [-1.181, 6.256, 13.244], [-7.03, 6.194, 13.319], [-3.133, 10.318, 13.354], [2.123, 6.2, 13.421], [-1.744, 2.09, 13.497], [0.28, 6.282, 15.255], [-5.729, 6.546, 16.092], [-1.7, 10.442, 16.184], [-2.155, 6.992, 16.201], [0.094, 0.291, 16.248], [-0.472, 3.946, 16.384], [0.865, 8.582, 16.452], [2.498, 5.688, 16.519], [-3.581, 4.196, 16.976], [-6.049, 4.293, 17.768], [0.036, 6.257, 17.749], [0.759, 2.203, 18.137], [-1.275, 8.582, 18.195], [-1.66, 2.496, 19.321], [-3.677, 8.779, 19.343], [-1.892, 5.887, 19.594], [-3.961, 12.122, 19.527], [1.116, 4.457, 19.602], [-0.947, 10.755, 19.715], [0.843, 7.894, 19.745], [-5.363, 5.872, 19.787], [0.48, 1.918, 20.885], [-1.593, 8.158, 20.947], [-2.923, 10.308, 21.489], [-0.893, 4.068, 21.438], [-3.347, 4.318, 22.637], [2.924, 6.428, 22.526], [-3.571, 7.764, 22.764], [-1.524, 1.509, 22.688], [-0.563, 6.323, 22.854], [-6.792, 4.276, 22.877], [-0.787, 9.705, 23.063], [1.246, 3.483, 22.978]]}, "structure_relaxed_in_r2scan": {"lattice_angstrom": [[4.156, 8.311, 0.0], [-8.311, 4.156, 0.0], [1.106, -4.164, 38.963]], "species": ["Ni", "Ni", "Ni", "Ni", "Bi", "Bi", "Bi", "Bi", "Bi", "Bi", "Bi", "Bi", "Ni", "In", "In", "In", "In", "In", "As", "As", "As", "As", "As", "Al", "Al", "Al", "Al", "Al", "As", "As", "As", "As", "As", "In", "In", "In", "In", "In", "As", "As", "As", "As", "As", "Al", "Al", "Al", "Al", "Al", "As", "As", "As", "As", "As", "In", "In", "In", "In", "In", "As", "As", "As", "As", "As", "Al", "Al", "Al", "Al", "Al", "As", "As", "As", "As", "As", "In", "In", "In", "In", "In", "As", "As", "As", "As", "As", "Al", "Al", "Al", "Al", "Al", "As", "As", "As", "As", "As", "In", "In", "In", "In", "Bi", "Ni", "Bi", "Bi", "Bi", "Bi", "Bi", "Bi", "Bi", "In", "Ni", "Ni", "Ni", "Ni", "Bi", "Bi", "Bi", "Bi", "Bi", "Bi", "Bi", "Bi", "Ni", "Ni", "Ni", "Ni", "Bi", "Bi", "Bi", "Bi", "Bi", "Bi", "Bi", "Bi"], "cartesian_positions_angstrom": [[-2.323, 7.875, -14.904], [-0.214, 1.789, -14.822], [-1.784, 3.824, -14.491], [-3.676, 9.958, -14.361], [-2.362, 1.481, -13.174], [-4.092, 4.289, -13.124], [-7.593, 3.963, -13.134], [-1.064, 6.027, -13.2], [2.258, 6.132, -13.002], [-4.201, 7.697, -12.918], [-1.565, 9.462, -12.698], [0.618, 3.133, -12.587], [-1.852, 3.769, -11.935], [-6.294, 5.606, -10.226], [2.113, 7.178, -10.179], [-2.031, 1.918, -10.062], [-2.09, 10.98, -10.091], [-2.046, 5.413, -10.055], [-4.168, 6.222, -8.703], [0.051, 6.262, -8.68], [-4.21, 10.43, -8.63], [-0.025, 10.416, -8.542], [0.079, 2.069, -8.498], [-4.142, 4.196, -7.226], [-4.159, 8.315, -7.329], [-0.005, -0.02, -7.183], [0.095, 4.206, -7.26], [-0.078, 8.295, -7.258], [-6.218, 4.157, -5.87], [-6.18, 8.312, -5.895], [2.027, 8.309, -5.901], [-2.027, 4.171, -5.92], [-2.128, 8.311, -5.906], [-2.078, 10.389, -4.298], [-6.233, 6.233, -4.298], [2.078, 6.233, -4.298], [-2.078, 2.078, -4.298], [-2.078, 6.233, -4.298], [-4.156, 2.078, -2.695], [-4.156, 6.233, -2.695], [-4.156, 10.389, -2.695], [0.0, 2.078, -2.695], [0.0, 6.233, -2.695], [-4.156, 4.156, -1.348], [-4.156, 8.311, -1.348], [0.0, 0.0, -1.348], [0.0, 4.156, -1.348], [0.0, 8.311, -1.348], [-6.233, 4.156, 0.0], [-6.233, 8.311, 0.0], [2.078, 8.311, 0.0], [-2.078, 4.156, 0.0], [-2.078, 8.311, 0.0], [-2.078, 10.389, 1.603], [-6.233, 6.233, 1.603], [2.078, 6.233, 1.603], [-2.078, 2.078, 1.603], [-2.078, 6.233, 1.603], [-4.156, 2.078, 3.206], [-4.156, 6.233, 3.206], [-4.156, 10.389, 3.206], [0.0, 2.078, 3.206], [0.0, 6.233, 3.206], [-4.156, 4.156, 4.554], [-4.156, 8.311, 4.554], [0.0, 0.0, 4.554], [0.0, 4.156, 4.554], [0.0, 8.311, 4.554], [-6.236, 4.138, 5.9], [-6.233, 8.319, 5.907], [2.077, 8.306, 5.91], [-2.076, 4.158, 5.904], [-2.078, 8.301, 5.912], [-6.23, 6.224, 7.482], [-2.084, 2.081, 7.502], [-2.07, 6.223, 7.521], [-2.095, 10.377, 7.518], [2.085, 6.235, 7.526], [0.008, 2.06, 9.078], [-4.168, 6.171, 9.11], [-4.163, 2.132, 9.116], [0.003, 6.284, 9.134], [-4.156, 10.318, 9.146], [0.032, 4.15, 10.4], [-8.25, 4.133, 10.427], [-0.043, 8.403, 10.474], [-4.145, 8.197, 10.489], [-4.225, 4.157, 10.544], [2.111, 8.313, 11.736], [-2.04, 4.196, 11.779], [-6.253, 8.242, 11.809], [-2.088, 8.331, 11.88], [-6.294, 4.084, 11.939], [-1.177, 6.259, 13.238], [-6.98, 6.207, 13.384], [-3.102, 10.33, 13.419], [2.147, 6.203, 13.412], [-1.709, 2.084, 13.487], [0.309, 6.309, 15.25], [-5.642, 6.575, 16.156], [-1.689, 10.456, 16.218], [-2.104, 7.063, 16.216], [0.128, 0.324, 16.251], [-0.414, 4.005, 16.425], [0.888, 8.608, 16.498], [2.562, 5.793, 16.519], [-3.554, 4.205, 16.95], [-6.031, 4.314, 17.781], [0.084, 6.291, 17.742], [0.792, 2.216, 18.141], [-1.277, 8.531, 18.277], [-1.7, 2.452, 19.271], [-3.73, 8.756, 19.337], [-1.893, 5.892, 19.574], [-3.944, 12.105, 19.521], [1.097, 4.476, 19.578], [-0.98, 10.751, 19.748], [0.859, 7.908, 19.802], [-5.356, 5.88, 19.808], [0.462, 1.94, 20.81], [-1.592, 8.183, 20.916], [-2.988, 10.232, 21.494], [-0.922, 4.02, 21.427], [-3.375, 4.267, 22.568], [2.86, 6.371, 22.445], [-3.6, 7.764, 22.724], [-1.566, 1.496, 22.595], [-0.623, 6.302, 22.799], [-6.858, 4.217, 22.82], [-0.837, 9.688, 23.077], [1.228, 3.47, 22.909]]}}, {"contact_face": "(111)", "contact_strains_percent": [-2.1, -6.0], "area_angstrom2": 86.3, "formula": "Al20As40Bi32In25Ni13", "electron_barrier_eV": 0.69, "hole_barrier_eV": 0.67, "interface_energy_J_per_m2": 0.66, "rough_electron_barriers_at_the_semiconductors_upper_and_lower_faces_from_the_field_in_its_middle_eV": [0.57, 0.8], "k_mesh": [4, 4, 1], "largest_force_eV_per_angstrom": 0.075, "relaxation_settled": true, "thickest_mixed_layer_angstrom": 0.0, "contact_atoms": 45, "contact_atoms_over_3.6_angstrom_from_the_semiconductors": 29, "structure_from_the_learned_potential": {"lattice_angstrom": [[-8.311, -4.156, 0.0], [4.156, -8.311, 0.0], [1.016, -1.327, 38.77]], "species": ["Bi", "Bi", "Ni", "Ni", "Ni", "Ni", "Bi", "Bi", "Bi", "Bi", "Bi", "Bi", "Bi", "Bi", "In", "In", "In", "In", "In", "As", "As", "As", "As", "As", "Al", "Al", "Al", "Al", "Al", "As", "As", "As", "As", "As", "In", "In", "In", "In", "In", "As", "As", "As", "As", "As", "Al", "Al", "Al", "Al", "Al", "As", "As", "As", "As", "As", "In", "In", "In", "In", "In", "As", "As", "As", "As", "As", "Al", "Al", "Al", "Al", "Al", "As", "As", "As", "As", "As", "In", "In", "In", "In", "In", "As", "As", "As", "As", "As", "Al", "Al", "Al", "Al", "Al", "As", "As", "As", "As", "As", "In", "In", "In", "In", "In", "Ni", "Bi", "Bi", "Bi", "Bi", "Bi", "Bi", "Bi", "Bi", "Ni", "Ni", "Ni", "Ni", "Bi", "Bi", "Bi", "Bi", "Bi", "Bi", "Bi", "Bi", "Ni", "Ni", "Ni", "Ni", "Bi", "Bi", "Bi", "Bi", "Bi", "Bi"], "cartesian_positions_angstrom": [[2.239, -8.333, -16.018], [-4.016, -6.191, -15.962], [-0.189, -1.744, -14.829], [-2.321, -7.888, -14.755], [-2.494, -10.488, -14.231], [-0.334, -4.285, -14.302], [4.07, -8.0, -13.082], [-2.073, -5.859, -12.949], [-6.662, -6.991, -13.08], [1.25, -6.041, -12.97], [-0.47, -8.983, -13.118], [-1.936, -2.602, -12.898], [-3.91, -8.743, -12.726], [-5.402, -3.763, -12.225], [-2.02, -10.019, -10.154], [-2.021, -7.011, -10.129], [-6.296, -6.052, -10.221], [1.996, -6.819, -10.149], [-2.031, -1.379, -10.109], [-4.142, -6.252, -8.702], [-4.187, -10.377, -8.664], [-0.024, -6.252, -8.567], [-4.088, -2.052, -8.574], [-0.006, -2.035, -8.572], [-4.215, -8.307, -7.287], [-4.116, -4.169, -7.304], [0.002, -8.31, -7.186], [-0.019, -4.153, -7.268], [0.048, 0.047, -7.233], [-6.259, -8.312, -5.909], [-6.182, -4.154, -5.913], [-2.123, -8.315, -5.911], [-2.078, -4.159, -5.91], [2.109, -8.305, -5.887], [2.078, -6.233, -4.298], [-6.233, -6.233, -4.298], [-2.078, -10.389, -4.298], [-2.078, -6.233, -4.298], [-2.078, -2.078, -4.298], [-4.156, -10.389, -2.695], [-4.156, -6.233, -2.695], [0.0, -10.389, -2.695], [0.0, -6.233, -2.695], [-0.0, -2.078, -2.695], [-4.156, -8.311, -1.348], [-4.156, -4.156, -1.348], [-0.0, -8.311, -1.348], [-0.0, -4.156, -1.348], [0.0, 0.0, -1.348], [-6.233, -8.311, 0.0], [-6.233, -4.156, 0.0], [-2.078, -8.311, 0.0], [-2.078, -4.156, 0.0], [2.078, -8.311, 0.0], [2.078, -6.233, 1.603], [-6.233, -6.233, 1.603], [-2.078, -10.389, 1.603], [-2.078, -6.233, 1.603], [-2.078, -2.078, 1.603], [-4.156, -10.389, 3.206], [-4.156, -6.233, 3.206], [0.0, -10.389, 3.206], [0.0, -6.233, 3.206], [-0.0, -2.078, 3.206], [-4.156, -8.311, 4.554], [-4.156, -4.156, 4.554], [-0.0, -8.311, 4.554], [-0.0, -4.156, 4.554], [0.0, 0.0, 4.554], [-6.233, -8.317, 5.906], [-6.236, -4.154, 5.91], [-2.079, -8.328, 5.906], [-2.077, -4.167, 5.903], [2.078, -8.31, 5.902], [-2.091, -2.082, 7.489], [-2.067, -6.249, 7.499], [-6.243, -6.237, 7.502], [2.089, -6.237, 7.508], [-2.1, -10.394, 7.524], [-4.15, -6.221, 9.09], [-0.022, -2.125, 9.109], [-0.001, -10.356, 9.114], [0.014, -6.245, 9.123], [-4.17, -10.429, 9.155], [-4.145, -4.128, 10.42], [-4.18, -8.295, 10.43], [-0.022, -0.084, 10.479], [-0.019, -4.186, 10.478], [0.028, -8.298, 10.488], [-6.205, -4.255, 11.762], [-2.079, -8.267, 11.801], [-6.257, -8.276, 11.827], [-2.1, -4.161, 11.837], [2.064, -8.354, 11.932], [-2.58, -10.436, 13.14], [2.664, -6.176, 13.298], [-2.478, -6.226, 13.433], [-5.679, -6.257, 13.496], [-2.075, -2.154, 13.536], [-4.006, -10.421, 15.171], [-0.284, -5.975, 15.725], [-0.01, -2.624, 15.827], [-6.489, -4.008, 15.981], [-3.452, -2.592, 16.139], [-1.993, -8.934, 16.264], [-3.586, -5.893, 16.283], [2.601, -7.916, 16.408], [-5.492, -8.738, 16.461], [-1.623, -4.285, 17.351], [-3.678, -10.54, 17.651], [0.308, -0.707, 18.029], [-1.711, -6.822, 18.011], [-0.01, -8.573, 19.202], [-6.24, -6.467, 19.211], [-6.002, -3.072, 19.413], [0.239, -5.164, 19.196], [-3.394, -8.42, 19.465], [-1.335, -2.288, 19.382], [3.074, -7.237, 19.635], [-3.151, -5.065, 19.531], [-1.364, -6.774, 20.671], [-7.588, -4.743, 20.747], [0.446, -3.127, 21.24], [-1.612, -9.306, 21.332], [-3.984, -2.726, 22.529], [-6.092, -8.958, 22.34], [-5.835, -5.568, 22.63], [0.403, -7.672, 22.527], [-3.251, -10.904, 22.708], [-1.171, -4.753, 22.585]]}, "structure_relaxed_in_r2scan": {"lattice_angstrom": [[-8.311, -4.156, 0.0], [4.156, -8.311, 0.0], [1.118, -1.328, 38.721]], "species": ["Bi", "Bi", "Ni", "Ni", "Ni", "Ni", "Bi", "Bi", "Bi", "Bi", "Bi", "Bi", "Bi", "Bi", "In", "In", "In", "In", "In", "As", "As", "As", "As", "As", "Al", "Al", "Al", "Al", "Al", "As", "As", "As", "As", "As", "In", "In", "In", "In", "In", "As", "As", "As", "As", "As", "Al", "Al", "Al", "Al", "Al", "As", "As", "As", "As", "As", "In", "In", "In", "In", "In", "As", "As", "As", "As", "As", "Al", "Al", "Al", "Al", "Al", "As", "As", "As", "As", "As", "In", "In", "In", "In", "In", "As", "As", "As", "As", "As", "Al", "Al", "Al", "Al", "Al", "As", "As", "As", "As", "As", "In", "In", "In", "In", "In", "Ni", "Bi", "Bi", "Bi", "Bi", "Bi", "Bi", "Bi", "Bi", "Ni", "Ni", "Ni", "Ni", "Bi", "Bi", "Bi", "Bi", "Bi", "Bi", "Bi", "Bi", "Ni", "Ni", "Ni", "Ni", "Bi", "Bi", "Bi", "Bi", "Bi", "Bi"], "cartesian_positions_angstrom": [[2.137, -8.376, -15.988], [-4.074, -6.219, -15.843], [-0.223, -1.744, -14.836], [-2.298, -7.924, -14.73], [-2.48, -10.48, -14.238], [-0.318, -4.24, -14.361], [4.097, -8.012, -13.11], [-2.016, -5.824, -12.947], [-6.608, -6.989, -13.099], [1.308, -6.012, -13.034], [-0.442, -9.029, -13.134], [-1.9, -2.61, -12.881], [-3.839, -8.754, -12.705], [-5.402, -3.706, -12.218], [-2.041, -9.992, -10.128], [-2.019, -6.995, -10.144], [-6.292, -6.234, -10.221], [1.989, -6.811, -10.186], [-2.032, -1.371, -10.107], [-4.139, -6.251, -8.688], [-4.208, -10.378, -8.645], [-0.019, -6.253, -8.566], [-4.091, -2.05, -8.563], [-0.005, -2.05, -8.563], [-4.22, -8.311, -7.278], [-4.124, -4.165, -7.298], [0.004, -8.309, -7.185], [-0.024, -4.159, -7.257], [0.048, 0.043, -7.234], [-6.264, -8.31, -5.897], [-6.186, -4.153, -5.906], [-2.124, -8.313, -5.905], [-2.084, -4.16, -5.902], [2.111, -8.306, -5.881], [2.078, -6.233, -4.298], [-6.233, -6.233, -4.298], [-2.078, -10.389, -4.298], [-2.078, -6.233, -4.298], [-2.078, -2.078, -4.298], [-4.156, -10.389, -2.695], [-4.156, -6.233, -2.695], [0.0, -10.389, -2.695], [0.0, -6.233, -2.695], [0.0, -2.078, -2.695], [-4.156, -8.311, -1.348], [-4.156, -4.156, -1.348], [0.0, -8.311, -1.348], [0.0, -4.156, -1.348], [0.0, 0.0, -1.348], [-6.233, -8.311, 0.0], [-6.233, -4.156, 0.0], [-2.078, -8.311, 0.0], [-2.078, -4.156, 0.0], [2.078, -8.311, 0.0], [2.078, -6.233, 1.603], [-6.233, -6.233, 1.603], [-2.078, -10.389, 1.603], [-2.078, -6.233, 1.603], [-2.078, -2.078, 1.603], [-4.156, -10.389, 3.206], [-4.156, -6.233, 3.206], [0.0, -10.389, 3.206], [0.0, -6.233, 3.206], [0.0, -2.078, 3.206], [-4.156, -8.311, 4.554], [-4.156, -4.156, 4.554], [0.0, -8.311, 4.554], [0.0, -4.156, 4.554], [0.0, 0.0, 4.554], [-6.232, -8.316, 5.907], [-6.236, -4.157, 5.909], [-2.08, -8.327, 5.907], [-2.078, -4.165, 5.904], [2.078, -8.314, 5.904], [-2.089, -2.084, 7.498], [-2.068, -6.25, 7.501], [-6.24, -6.237, 7.507], [2.092, -6.238, 7.509], [-2.094, -10.399, 7.523], [-4.15, -6.225, 9.091], [-0.018, -2.124, 9.107], [-0.004, -10.371, 9.114], [0.014, -6.246, 9.109], [-4.164, -10.435, 9.145], [-4.153, -4.138, 10.444], [-4.18, -8.306, 10.428], [-0.013, -0.083, 10.489], [-0.012, -4.193, 10.478], [0.028, -8.302, 10.475], [-6.208, -4.283, 11.793], [-2.074, -8.259, 11.779], [-6.25, -8.28, 11.815], [-2.093, -4.177, 11.835], [2.062, -8.368, 11.911], [-2.517, -10.425, 13.155], [2.637, -6.196, 13.309], [-2.519, -6.237, 13.446], [-5.729, -6.3, 13.572], [-2.021, -2.164, 13.541], [-3.999, -10.413, 15.15], [-0.317, -5.954, 15.803], [-0.035, -2.661, 15.849], [-6.551, -4.024, 16.033], [-3.443, -2.538, 16.15], [-2.039, -8.975, 16.28], [-3.595, -5.801, 16.286], [2.585, -7.833, 16.417], [-5.467, -8.706, 16.466], [-1.651, -4.253, 17.414], [-3.725, -10.515, 17.652], [0.273, -0.659, 18.074], [-1.742, -6.794, 18.006], [0.016, -8.528, 19.193], [-6.232, -6.462, 19.155], [-6.037, -3.062, 19.428], [0.21, -5.147, 19.239], [-3.406, -8.407, 19.494], [-1.354, -2.262, 19.387], [3.038, -7.227, 19.678], [-3.196, -5.09, 19.559], [-1.403, -6.798, 20.652], [-7.595, -4.775, 20.715], [0.482, -3.125, 21.214], [-1.561, -9.274, 21.346], [-3.942, -2.729, 22.415], [-6.005, -8.931, 22.241], [-5.785, -5.576, 22.557], [0.456, -7.676, 22.488], [-3.173, -10.93, 22.66], [-1.106, -4.771, 22.524]]}}], "notes_on_the_results": {"notes": ["in cell 1 the two interfaces together are rich in the semiconductor's anions, as the search could choose among a face's endings and add atoms; a real contact with fewer to draw on could have another barrier", "at electron barriers under 0.08 eV the Fermi level is inside r²SCAN's own conduction band, whose electrons may hold the barrier up", "in 1 of its 4 cells the two crystals have mixed, so the interface isn't abrupt: the barrier there is that of the mixed layer found, and not of the contact's own crystal and face, and the interface energy includes the heat of that reaction, as far as this thin cell and short search let it go", "the search could add or remove atoms at the chemical potentials given, as if from a reservoir, and the interface energy includes what that gained; had the two crystals been their only source, with pure elements left over or the alloy's proportions shifted, the same cells would give 0.80 J/m², or less if those elements reacted in turn", "along (001) this ordered alloy is a stack of pure planes, and the search tried only three of each face's four endings, so which parent compound's layer meets the contact, and a surplus of up to a plane, may come from that limit or from only a slight preference"]}, "run_times": ["structure search with the learned potential PET-MAD, 8 runs (108 to 173 atoms): 356 to 938 s each on 16 vCPUs (AMD EPYC, Intel Xeon).", "r²SCAN relaxation of a contact's cell in our DFT code, 3 runs (112 to 131 atoms): 99 to 148 s each on 16 vCPUs (AMD EPYC, Intel Xeon).", "r²SCAN single point of a contact's cell in our DFT code (112 atoms): 66 s on 16 vCPUs (AMD EPYC).", "r²SCAN single point of the bulk semiconductor in our DFT code (4 atoms): 5 s on 16 vCPUs (AMD EPYC).", "r²SCAN single points of the bulk references in our DFT code, 5 runs (1 to 6 atoms): 6 to 32 s each on 8 vCPUs (AMD EPYC, Intel Xeon).", "r²SCAN single points of the bulk references in our DFT code, 2 runs (1 atoms): 4 to 5 s each on 16 vCPUs (AMD EPYC).", "r²SCAN relaxation of a contact's cell in our DFT code (173 atoms): 154 s on 32 vCPUs (AMD EPYC).", "r²SCAN single point of a contact's cell in our DFT code, 3 runs (130 to 173 atoms): 91 to 155 s each on 32 vCPUs (AMD EPYC, Intel Xeon)."]}